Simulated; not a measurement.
{"property": "core-level binding energies and their shifts (XPS)", "surface": "bare Si₀.₅Ge₀.₅(100), with buckled dimers (p(2×2))", "species": "H2O (water), adsorbed whole. Its O is bonded to 1 Si of the surface.", "structure_from": "r²SCAN+rVV10 in our DFT code relaxed it, after a search with a learned potential. It's the lowest structure found in which the adsorbate stays whole, and its reactions, which may lead lower, weren't searched for. In that functional it lies at -0.89 eV from the clean slab and the free adsorbate.", "series": ["Core levels after adsorption of the hydrides of C, N, O and F on bare Si₀.₅Ge₀.₅(100), with buckled dimers (p(2×2)), changing the element", "Core levels after adsorption of water and the alcohols, ROH, on bare Si₀.₅Ge₀.₅(100), with buckled dimers (p(2×2)), changing the group R", "Core levels after adsorption of OHx on bare Si₀.₅Ge₀.₅(100), with buckled dimers (p(2×2)), changing the number of H", "Core levels after adsorption of oxidants on bare Si₀.₅Ge₀.₅(100), with buckled dimers (p(2×2)), changing the oxidant", "Core levels after adsorption of H2O on the bare (100) faces of group IV, changing the crystal", "Core levels after adsorption of H2O on Si₀.₅Ge₀.₅(100), changing how the surface is ended"], "slab": "The slab was cut from the bulk crystal, with 7 atomic layers and an H-capped back. The lowest 2 layers and their H are held. Here its cell has 28 Si, 28 Ge, 18 H and O in all, on 1.22 nm², which makes 0.82 of the added species per nm². The alloy is one random arrangement, with each layer half Ge and every dimer Si–Ge, whereas Ge gathers at a real face.", "definition": "A binding energy is the energy that takes one electron out of that atom's core shell, with the other electrons relaxed and the nuclei held, as in the main line of an X-ray photoelectron spectrum (XPS). It counts from the clean face's vacuum level, with the substrate's own lines held where they are on the clean face, as spectra are aligned in practice. A measured spectrum counts from the sample's Fermi level, and so lies several eV lower, so it's the distances between the lines here, the substrate's included, that compare with one. A shift is this line less the other, so that a positive one is a higher binding energy. Its initial-state part is the change in the depth of the shell's Kohn–Sham level without a hole, and its final-state part is the rest, which is negative where the hole is better screened. Satellites, multiplets and vibrations are left out.", "method": "Plane-wave PAW DFT in VASP 6.6.1, in r²SCAN, HSE06 and PBEsol, all on that one structure, with a cutoff of 450 eV, real-space projectors, Gaussian smearing of 0.05 eV, a shifted 2×2 mesh, and the Coulomb kernel cut off across the vacuum. The PAW files are Si_GW, Ge_d, H and O. Each energy is the difference of two self-consistent total energies, with and without the hole (ΔSCF). The hole is spherical and has no spin, and the rest of the core is frozen. The runs have no spin. The electron leaves the slab. Our own classical correction turns the thin slab, with a hole in every cell, into a thick solid with one hole. It treats the hole as a charge in a layered dielectric (after Komsa and Pasquarello, Phys. Rev. Lett. 110, 095505, 2013), whose permittivity is the slab's own answer to a field in r²SCAN. With a hole the bands' fillings are held, with few or no empty bands, so VASP's warnings of too few bands and of their order are expected. The energy is minimised until a step gains under 3 meV, or for at most 16 steps (twice, if those still gain over 30), in PBEsol from the ground state's orbitals, and then in each other functional from the last one's. That aims at the state which grows out of the ground state, though where the hole pulls an empty level down, electrons can drift into it. Ge's 3d shell is in the valence, so a hole in its 3p shell stands in for one in 3d. HSE06 took one point of that mesh, plus r²SCAN's change from there to the whole mesh. Charges are Bader's, from critic2, and count the hole's own. They're only a rough guide to a shift, since a hole makes its atom's basin swell, and the border between two atoms of one element moves easily. So a species' gain of Bader electrons overstates what the hole draws from the slab, most of all where its atom is bonded to the surface. A bond here is a distance within about 0.4 Å of the sum of two covalent radii.", "scale": "The calculation gives only differences, so each functional is made to match one measured line of each element, which no shift depends on: O 1s at 539.9 eV in H2O gas (as given by Ozaki et al., 2016); Si 2p3/2 at 107.1 eV in SiH4 gas (our estimate from the 107.3 eV that Ozaki et al., 2016 give for Si 2p, which we take for the doublet's centre); Ge 3d5/2 at 36.85 eV in GeH4 gas (our estimate from the unresolved doublet's 36.9 eV in Perry and Jolly, 1973, on a later calibration).", "known_errors": "Our lab check was on bare and ended faces of Si, Ge, diamond and SiC, small organic molecules on Si and Ge, and bare III–V faces. r²SCAN missed 31 measured shifts between two lines of one element in one sample by 0.12 eV on average, or 25% of their mean size (HSE06 by 0.12 eV and PBEsol by 0.14 eV), and by 0.6 at most, and had the right sign in 24 of the 25 of 0.2 eV or more. It missed 6 distances between lines of unlike elements by 0.17 eV on average, or 0.06% (HSE06 by 0.16 eV and PBEsol by 0.24 eV), and by 0.3 at most. In a change of those from one species or surface to another it missed by 0.23 eV, or 25% of the changes' mean size. That met our own marks. On the molecules by which we chose the PAW files, r²SCAN's shifts differed on average from those of all-electron PySCF, whose whole core relaxes, by 0.03 eV for O (2%; 8 molecules; 0.05 eV in the final-state part alone), 0.18 eV for Si (7%; 6 molecules; 0.11 eV in the final-state part alone) and 0.04 eV for Ge (1%; 5 molecules; 0.10 eV in the final-state part alone). In tests on a few insulators and semiconductors, a line moved by 0.03 eV on average and 0.16 at most with the holes twice as far apart, at the same coverage (21 holes, in PBEsol); by 0.03 eV on average and 0.10 at most with a thicker slab (9 holes, in PBEsol); by 0.01 eV on average and 0.08 at most with a finer k-mesh (15 holes, in PBEsol); by 0.03 eV on average and 0.13 at most with a cutoff of 600 eV and exact projectors (9 holes, in r²SCAN). Between our thin slabs of one compound, the distance of the substrate's own lines from each other varies by up to about 0.4 eV (0.7 in SrTiO₃). No shift of a surface species from a free molecule was checked against measurements, and such a one also has the error of the face's vacuum level. The lines are for this coverage, and include the field of the species in the other cells. In three PBEsol tests outside metals, a quarter of the coverage moved a line by 0.14 to 0.37 eV, or 14 to 27% of the species' change to the vacuum level. A line also depends on its structure: bonds 0.02 Å shorter moved one molecule's Hf 4f by 0.22 eV.", "substrate": {"about": "Its own lines are of a hole on one atom near the clean slab's middle, which is only 4 Å under its outermost atoms, moved by their initial-state shifts to the mean of that element's atoms there.", "binding_energy_eV": {"Si 2p3/2": {"r²SCAN": 104.21, "HSE06": 104.23, "PBEsol": 104.29}, "Ge 3d5/2": {"r²SCAN": 33.92, "HSE06": 33.94, "PBEsol": 33.93}}, "standard_deviation_of_those_atoms'_levels_in_r²SCAN_eV": {"Si": 0.13, "Ge": 0.08}, "electronic_permittivity_in_the_slab's_middle_in_r²SCAN": 14.3, "change_of_the_vacuum_level_from_the_clean_face's_in_r²SCAN_eV": -0.58}, "lines": [{"line": "O 1s", "atom": "O1", "which_is": "O in H2O, bonded to 2 H, and to Si of the surface", "atoms_like_it_with_itself": 1, "bond_lengths_ang": {"H": [0.97, 0.98], "surface Si": [1.97]}, "height_over_the_clean_face's_outermost_heavy_atom_ang": 1.1, "binding_energy_eV": {"r²SCAN": 539.9, "HSE06": 539.85, "PBEsol": 539.66}, "shifts": [{"from": "free H2O's O bonded to 2 H", "eV": {"r²SCAN": 0.0, "HSE06": -0.05, "PBEsol": -0.24}, "initial-state_part_in_r²SCAN_eV": 3.67, "final-state_part_in_r²SCAN_eV": -3.67}], "in_r²SCAN": {"bader_charge_without_and_with_the_hole_e": [-1.37, -0.93], "species'_gain_of_bader_electrons_with_the_hole": 0.38, "correction_for_the_hole's_images_already_included_eV": 2.34}}, {"line": "Si 2p3/2", "atom": "Si2", "which_is": "surface Si bonded to 2 Si and Ge, and to O of the species", "atoms_like_it_with_itself": 1, "bond_lengths_ang": {"Si": [2.35, 2.36], "Ge": [2.49], "species O": [1.97]}, "height_over_the_clean_face's_outermost_heavy_atom_ang": -0.7, "binding_energy_eV": {"r²SCAN": 105.06, "HSE06": 105.13, "PBEsol": 105.06}, "shifts": [{"from": "the substrate's own line", "eV": {"r²SCAN": 0.85, "HSE06": 0.91, "PBEsol": 0.77}, "initial-state_part_in_r²SCAN_eV": 0.7, "final-state_part_in_r²SCAN_eV": 0.15}], "in_r²SCAN": {"bader_charge_without_and_with_the_hole_e": [0.19, -0.49], "correction_for_the_hole's_images_already_included_eV": 2.17}}], "agreement_of_the_functionals": {"shifts_whose_sign_they_agree_on": 1, "shifts_whose_sign_they_disagree_on": 0, "other_shifts_within_0.1_eV_of_zero_in_one_or_more": 1, "their_mean_span": "0.19 eV, or 44% of the shifts' mean size"}, "clean_face's_top_atoms'_binding_energies_in_r²SCAN_eV": ["Si bonded to 3 Ge, 0.9 Å deep: 104.36", "Si bonded to Si and 2 Ge, 0.9 Å deep: 104.31", "Si bonded to 2 Si and Ge, 0.9 Å deep: 104.28", "Si bonded to Si and 3 Ge, 1.6 Å deep: 104.17"], "structure": {"about": "In Å, with z along the outward normal. The atoms with lines are numbered, and the rest of the species and the slab's nearest atoms follow.", "cell_ang": [[11.067, 0.0, 0.0], [0.0, 11.067, 0.0], [0.0, 0.0, 22.0]], "atoms": ["O1 0.00 0.00 0.00", "Si2 0.25 -0.80 -1.78", "H 0.27 -0.64 0.68", "H 0.64 0.75 0.06", "Si 1.15 1.10 -2.84", "Si -1.74 -1.76 -2.60", "Ge 2.03 -2.41 -1.13", "Ge 2.74 1.96 -1.13", "Ge -0.40 -2.96 -4.20", "Si 2.41 -0.25 -4.28", "Ge 1.07 -4.20 -2.60"]}, "run_times": ["the ground state of a slab in VASP, in PBEsol and then r²SCAN, with its answer to a field (75 atoms): 776 s on 16 vCPUs (AMD EPYC).", "the ground state of a slab in VASP, in PBEsol and then r²SCAN and then HSE06 (75 atoms): 794 s on 16 vCPUs (Intel Xeon).", "a core hole of a slab in VASP, in PBEsol and then r²SCAN, 2 runs (75 atoms): 278 to 392 s each on 16 vCPUs (AMD EPYC, Intel Xeon).", "a core hole of a slab in VASP, in PBEsol and then r²SCAN and then HSE06, 2 runs (75 atoms): 727 to 754 s each on 16 vCPUs (AMD EPYC, Intel Xeon)."]}